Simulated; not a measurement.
{"formula": "Ca8AuZn2", "space_group": "Cm", "property": "electric field gradients and quadrupole couplings", "method": {"name": "r²SCAN", "program": "dft", "known_error": "In our tests on 74 crystals, 83 quadrupole couplings of various elements lay typically 10% from the measured ones, and within 25% four times in five, though small ones can be far off."}, "notes": ["The gradients are for atoms at rest. Vzz is the tensor's principal value of largest size. A coupling is the size of eQVzz/h, for the isotope's tabulated quadrupole moment Q (Stone, IAEA, INDC(NDS)-0833, 2021). A site's number counts its element's sites in the structure's order. The gradients are calculated with harder PAW data than usual, which can change the gradients at elements other than Au by about a tenth.", "Spin–orbit coupling is left out, which can move the gradients at and beside Au. In our tests it moved some heavy elements' by next to nothing, and Bi's in Bi₂Se₃ by over half."], "caution": "Some of these results are doubtful; see the notes after them.", "values": {"sites": {"Ca1": {"Vzz_1e21_V_per_m2": -0.86, "asymmetry": 0.09, "isotope": "43Ca", "quadrupole_coupling_size_MHz": 0.846, "highest_NQR_line_MHz": 0.181}, "Ca2": {"Vzz_1e21_V_per_m2": -2.2, "asymmetry": 0.47, "isotope": "43Ca", "quadrupole_coupling_size_MHz": 2.17, "highest_NQR_line_MHz": 0.453}, "Ca3": {"Vzz_1e21_V_per_m2": -2.28, "asymmetry": 0.34, "isotope": "43Ca", "quadrupole_coupling_size_MHz": 2.25, "highest_NQR_line_MHz": 0.477}, "Ca4": {"Vzz_1e21_V_per_m2": 1.15, "asymmetry": 0.78, "isotope": "43Ca", "quadrupole_coupling_size_MHz": 1.13, "highest_NQR_line_MHz": 0.227}, "Ca5": {"Vzz_1e21_V_per_m2": 2.96, "asymmetry": 0.75, "isotope": "43Ca", "quadrupole_coupling_size_MHz": 2.92, "highest_NQR_line_MHz": 0.588}, "Zn": {"Vzz_1e21_V_per_m2": -2.03, "asymmetry": 0.36, "isotope": "67Zn", "quadrupole_coupling_size_MHz": 5.99, "highest_NQR_line_MHz": 1.75}}}, "structure": {"cell": {"a": 9.065, "b": 13.482, "c": 6.528, "beta": 110.66}, "sites": [["Ca", "2a", 0, 0, 0], ["Ca", "2a", 0.2927, 0, 0.6234], ["Ca", "4b", 0.1386, 0.2987, 0.7957], ["Ca", "4b", 0.3552, 0.3717, 0.4028], ["Ca", "4b", 0.434, 0.1318, 0.1844], ["Au", "2a", 0.6424, 0, 0.0157], ["Zn", "4b", 0.1551, 0.1864, 0.326]], "relaxed_in": "r²SCAN", "starting_structure": "a calculated one from the Alexandria database"}, "ground_state": {"method": "r²SCAN", "program": "dft", "energy_above_hull_meV_per_atom": 77, "magnetic_order": "none"}, "notes_on_the_results": {"notes": ["By Löwdin's projections, Au's d orbitals hold 9.68 electrons, and dxy + dx²−y² − (dxz + dyz)/2 − dz² is 0.00, with z along the axis of Vzz. These counts move charge from anions to cations, so they compare only between sites with like neighbours, and to about 0.03 electron. A positive imbalance makes Vzz more positive, but uneven p orbitals, which aren't counted, often outweigh it.", "At Ca1, Ca2, Ca3, Ca4, Ca5 and Zn, a coarser mesh of k-points may change the gradient by up to a quarter, or by 0.04 × 10²¹ V/m² where it is small."]}, "run_times": {"this_property": ["r²SCAN single point with electric field gradients, 2 runs (11 atoms, 800 eV cutoff): 35 s (252 k-points) and 3.1 min (576 k-points) on 16 vCPUs.", "r²SCAN single point (11 atoms, 252 k-points): 30 s on 16 vCPUs (Intel Xeon).", "Together these used 68 vCPU-minutes."]}}